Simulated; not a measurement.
{"formula": "BaNi2Sb2", "space_group": "P2_1/m", "property": "band gap", "method": {"name": "HSE06, without phonons or spin–orbit coupling", "program": "dft", "known_error": "In our tests HSE06 closed several narrow gaps, of up to 0.3 eV, and an optical one of 0.75 eV. A zero can also be false where the real crystal has a lower symmetry."}, "structure": {"cell": {"a": 4.605, "b": 4.587, "c": 10.399, "beta": 90.68}, "sites": [["Ba", "2e", 0.2459, 0.25, 0.2434], ["Ni", "2e", 0.2519, 0.25, 0.6173], ["Ni", "2e", 0.7818, 0.25, 0.0006], ["Sb", "2e", 0.2657, 0.25, 0.8802], ["Sb", "2e", 0.7495, 0.25, 0.4996]], "relaxed_in": "r²SCAN", "starting_structure": "a calculated one from the Open Quantum Materials Database"}, "values": {"band_gap_eV": 0.0, "band_gap_with_spin_orbit_eV": null}, "ground_state": {"method": "r²SCAN", "program": "dft", "energy_above_hull_meV_per_atom": 40, "band_gap_eV": 0.0, "band_gap_with_spin_orbit_eV": 0.0, "magnetic_order": "none"}, "notes_on_the_results": {"notes": ["HSE06 with spin–orbit coupling wasn't run, since so plain a metal would have no gap with it either.", "The remaining notes are on the crystal's structure and ground state.", "The crystal lies 40 meV per atom above another structure of this formula, one built by analogy with a form of BaNi₂As₂, in space group C2/m."]}, "run_times": {"this_property": ["HSE06 single point with band energies (10 atoms, 72 k-points, bands at 8 k-points): 38 s on 16 vCPUs (Intel Xeon)."]}}